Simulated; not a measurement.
{"film": "amorphous In–Ga–Zn oxide (In:Ga:Zn = 2:1:1)", "defect": "one added H", "method": "Plane-wave PAW DFT in VASP 6.6.1, with the potentials In_d, Ga_d_GW, Zn, O and H, at 450 eV, in a periodic amorphous cell of about 72 metal atoms, made self-consistent at the one k-point (¼, ¼, ¼). Each run begins with a rough one in PBEsol, which in a charged cell gives a BRMIX warning, as it starts from neutral atoms. Every run is a single point at a structure that r²SCAN relaxed in our DFT code, in a cell that a learned potential had quenched. A defect's structure is a minimum from a search about one site. It needn't be the lowest there, nor its charge the stable one. The cell has one defect for about 100 O, and a uniform background cancels any charge. Its O are matched to the perfect film's by the least movement, which also names any vacant site, and a distance from the defect is from the nearest of that site and its H. r²SCAN and LAK are meta-GGAs, and HSE06 is a screened hybrid. A quadrupole coupling, as NMR sees it, is C_Q = eQV_zz/h, where V_zz is the largest principal value in size of the electric field gradient at the nucleus, with the atoms at rest and no spin. η is that tensor's asymmetry, from 0 to 1, and near 1 the sign of C_Q means little. Q is 2.85783 for ²H, −25.58 for ¹⁷O, 772 for ¹¹⁵In, 107 for ⁷¹Ga and 122 for ⁶⁷Zn, in mb (Pyykkö, Mol. Phys. 116, 1328, 2018), the last good to 8%. The cores are frozen, so their polarisation is left out. The atoms described are any H, any hydroxyl's O, the nearest metal to any H on metal and, where electrons are trapped, the nearby metal or pair of metals whose spheres gain most s electrons in r²SCAN. Beside an H, those must also match the metals that hold the electrons in our DFT code. If that leaves no O or no metal, the most changed one is added, which is that within 4 Å whose 1s level the defect moves most, up or down. In, Ga and Zn count as bonded to O within 2.65, 2.35 and 2.5 Å, and to H within 2.45, 2.2 and 2.25, and H to O within 1.3.", "film's_making": "The film is modelled by 8 cubic, periodic and stoichiometric cells of 171 atoms, with no surface and no hydrogen of their own. A learned potential cooled each from a melt, at 10 K/ps from 1,900 to 700 K, at no pressure. r²SCAN relaxed the cells to zero pressure, though a cube keeps a shear stress of about 1 GPa, and aged them: it put a vacancy (neutral, and +2) or a proton at each O, or a hydride beside each metal atom, relaxed, undid that and relaxed again, and kept any form that was over 0.04 eV lower with no O–O or metal–metal bond. A wider search can still find lower ones. A sputtered or ALD film isn't made so, and its structure may differ.", "known_errors": "Against PySCF's r²SCAN with all electrons in 11 small molecules, the gradients at In, Ga and Zn were on average 10 to 12% too small with the usual potentials, and 2 to 4% with semicore ones, which free the next s and p shells. With either they were about 4% too small at O, and 3% too large at H. In four cells of amorphous InGaZnO₄, semicore potentials raised In's by 10%, Ga's by 9% and Zn's by 4%. No value here is corrected for that. In five defects' cells with the usual potentials, a cutoff of 600 eV or four k-points moved an element's in r²SCAN by under 1% on average. No larger cell was tried, and no second code has repeated a film.", "lab_check": "Against seven measured couplings of Zn, Ga and O in crystalline oxides and hydroxides, r²SCAN's median miss was 20%, which misses our bar of 15%, LAK's 20% and HSE06's 18%. r²SCAN's were 20 to 26% too small at three Ga, 43% at the one Zn, and up to 17% too large at three O. With semicore potentials, which we tried afterwards, its median miss was 18%. We found none at In or H, or in a film.", "series": "Quadrupole couplings: added H atoms in amorphous In–Ga–Zn oxide (In:Ga:Zn = 2:1:1)", "cell": {"name": "cell 8, site 120", "atoms_with_no_defect": "In36 Ga18 Zn18 O99", "side_Å": 12.94, "film's_density_g/cm³": 6.1}, "charge": "−1", "hydrogen_is": "a hydroxyl", "atoms_within_4_Å_of_the_defect_or_described_below,_by_their_numbers_in_this_cell,_xyz_in_Å": "H 171: 0.00 0.00 0.00; O 92: -0.93 -0.24 0.16; O 120: 1.27 1.17 -0.90; Zn 55: -2.35 0.55 -1.04; O 143: 0.33 -1.02 -2.42; Ga 40: 0.22 0.86 -2.52; In 10: -1.35 -1.12 2.04; O 119: 0.64 -2.03 1.65; In 23: 0.16 2.73 0.19; O 138: -1.08 2.03 -1.70; Zn 68: 0.39 -3.11 0.13; Ga 53: -1.22 -2.10 -2.32; Ga 37: 3.10 1.00 -0.90; In 20: -2.32 2.02 1.43; O 111: -2.83 -1.21 -1.85; O 124: 2.68 0.43 2.44; O 78: -2.81 -2.15 0.94; O 84: 3.44 -0.83 -1.24; O 151: -0.54 0.16 3.79; In 21: 1.15 1.24 3.47; O 113: -3.83 0.69 0.20; O 137: -0.96 -3.60 -1.25; O 150: 0.75 2.98 2.48; In 16: 2.29 -2.03 -2.58", "about_this_form": ["In r²SCAN this form's highest filled level lies over the conduction edge or within 0.3 eV of it, so in a larger cell the band may take its electrons.", "Its H is bonded as at charge +1, and metals nearby trap the two further electrons. Except in Ga-rich films with no In, such forms nearly always lie over their site's form at +1 in HSE06, even with the Fermi level at the conduction edge."], "nuclei": [{"nucleus": "²H of atom 171", "is": "a hydroxyl's H", "neighbours_(and_how_many_O_each_metal_has)": "nearest O at 0.973 and 1.95 Å; its O has Zn at 2.02 Å (4 O), In at 2.11 Å (6 O)", "C_Q_MHz": {"r²SCAN": 0.265, "LAK": 0.264, "HSE06": 0.267}, "η": {"r²SCAN": 0.05, "LAK": 0.05, "HSE06": 0.05}}, {"nucleus": "¹⁷O of atom 92", "is": "a hydroxyl's O", "neighbours_(and_how_many_O_each_metal_has)": "Zn at 2.02 Å (4 O), In at 2.11 Å (6 O); H at 0.973 Å", "from_the_defect_Å": 0.97, "in_the_perfect_film": "Zn at 2.05 Å (4 O), In at 2.14 Å (6 O), In at 2.15 Å (6 O), In at 2.23 Å (6 O)", "moved_from_there_Å": 1.18, "in_the_perfect_film_in_r²SCAN": {"C_Q_MHz": -2.05, "η": 0.6}, "C_Q_MHz": {"r²SCAN": 6.2, "LAK": -6.41, "HSE06": 6.47}, "η": {"r²SCAN": 0.98, "LAK": 0.92, "HSE06": 0.93}}, {"nucleus": "¹¹⁵In of atom 20", "is": "a metal with a share of the trapped electrons", "neighbours": "O at 2.10, 2.14, 2.23 and 2.36 Å; nearest metal In at 2.86 Å", "from_the_defect_Å": 3.39, "in_the_perfect_film": "O at 2.07, 2.15, 2.15, 2.17, 2.20 and 2.23 Å; nearest metal Zn at 2.86 Å", "moved_from_there_Å": 0.26, "s_electrons_gained_in_r²SCAN": 0.17, "in_the_perfect_film_in_r²SCAN": {"C_Q_MHz": -150, "η": 0.74}, "C_Q_MHz": {"r²SCAN": -253, "LAK": -278, "HSE06": -282}, "η": {"r²SCAN": 0.35, "LAK": 0.32, "HSE06": 0.33}}, {"nucleus": "¹¹⁵In of atom 23", "is": "a metal with a share of the trapped electrons", "neighbours": "O at 2.17, 2.18, 2.20, 2.37 and 2.37 Å; nearest metal In at 2.86 Å", "from_the_defect_Å": 2.74, "in_the_perfect_film": "O at 2.11, 2.12, 2.18, 2.23, 2.29 and 2.29 Å; nearest metal In at 3.15 Å", "moved_from_there_Å": 0.29, "s_electrons_gained_in_r²SCAN": 0.1, "in_the_perfect_film_in_r²SCAN": {"C_Q_MHz": 240, "η": 0.61}, "C_Q_MHz": {"r²SCAN": 199, "LAK": 203, "HSE06": 211}, "η": {"r²SCAN": 0.69, "LAK": 0.76, "HSE06": 0.73}}], "other_atoms_within_4_Å": {"columns": "the atom (and its neighbours), its distance from the defect in Å, C_Q in MHz in the perfect film in r²SCAN, the same here in r²SCAN, LAK and HSE06, and η here in r²SCAN", "rows": ["O 120 (InGa2) 1.94 6.13 5.24 4.94 5.37 0.23", "Zn 55 (4 O) 2.63 21.7 12.6 13.0 13.1 0.82", "O 143 (InGa2) 2.65 5.37 5.79 5.49 6.01 0.28", "Ga 40 (5 O) 2.67 11.2 14.6 14.7 15.0 0.45", "In 10 (6 O) 2.69 133 202 200 210 0.86", "O 119 (In3Zn) 2.69 2.44 2.12 1.95 2.19 0.16", "O 138 (InGa2Zn) 2.86 1.49 -1.41 -1.40 -1.51 0.74", "Zn 68 (4 O) 3.13 36.4 32.3 32.8 -33.5 0.99", "Ga 53 (4 O) 3.36 -13.2 16.0 16.1 16.6 0.76", "Ga 37 (4 O) 3.38 -25.4 -24.6 -24.8 -26.1 0.65", "O 111 (GaZn3) 3.59 2.11 -2.26 -2.16 -2.36 0.21", "O 124 (In3) 3.65 4.30 4.09 3.63 4.44 0.62", "O 78 (In2Zn) 3.66 5.78 5.98 5.60 6.20 0.27", "O 84 (In2Ga) 3.75 4.87 4.92 4.51 5.21 0.06", "O 151 (In4) 3.83 -2.25 -2.23 -2.04 -2.36 0.77", "In 21 (4 O) 3.86 -188 156 155 166 0.87", "O 113 (InGaZn2) 3.90 4.00 3.46 3.33 3.52 0.91", "O 137 (In2GaZn) 3.93 -2.40 -2.57 -2.43 -2.67 0.58", "O 150 (In3Ga) 3.95 2.10 -2.52 -2.41 -2.72 0.61", "In 16 (6 O) 4.00 -98 -96 -95 -102 0.76"]}, "run_times": ["r²SCAN ground state, with core levels and field gradients, in VASP, 2 runs (171 to 172 atoms): 517 to 1,074 s each on 16 vCPUs (Intel Xeon).", "LAK ground state, with core levels and field gradients, in VASP (172 atoms): 686 s on 16 vCPUs (AMD EPYC).", "HSE06 ground state, with core levels and field gradients, in VASP (172 atoms): 3,425 s on 16 vCPUs (Intel Xeon)."]}